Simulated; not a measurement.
{"formula": "MgSiN2", "space_group": "Pna2_1", "property": "point defect", "of": {"defect": "O on N's site", "site": ["N", "4a", 0.0484, 0.5953, 0.3594]}, "method": {"name": "HSE06 supercell at one k-point, with the atoms held where r²SCAN left them after a search in PBEsol, and corrected for its size", "program": "VASP 6.6.1, with our DFT code for the band gap and the permittivities, and pydefect 0.10.1 for the correction", "known_error": "Twenty donors' levels were 0.13 eV from measured ones on average, but the eight deeper than 0.1 eV were 0.3 off and the worst 1.2."}, "notes": ["Only the nearest neighbours are listed, so longer bonds may be left out.", "The remaining notes are on the crystal's structure and ground state.", "The gap in r²SCAN is typically 20 to 30% too narrow, by our tests."], "caution": "Some of these results are doubtful; see the notes after them.", "values": {"host_band_gap_eV": 5.53, "stable_charges": null, "transition_levels": [{"charges": "+1/-1", "above_valence_band_eV": null, "below_conduction_band_eV": null}]}, "structure": {"cell": {"a": 5.271, "b": 6.454, "c": 4.985}, "sites": [["Mg", "4a", 0.0846, 0.1228, 0], ["Si", "4a", 0.0701, 0.6255, 0.0124], ["N", "4a", 0.0484, 0.5953, 0.3594], ["N", "4a", 0.1094, 0.1557, 0.423]], "relaxed_in": "r²SCAN", "starting_structure": "a calculated one from the Materials Project"}, "ground_state": {"method": "r²SCAN", "program": "our DFT code", "energy_above_hull_meV_per_atom": 0, "magnetic_order": "none"}, "notes_on_the_results": {"notes": ["Charges from +1 to −3 were calculated, in a supercell of 64 atoms whose images lie 9.7 Å apart. There, at one mean-value k-point, away from Γ, VASP relaxed 20 defect structures with PBEsol, and then, with r²SCAN, the best at each charge that the defect held. A relaxation stops, often at its first step in the second functional, once it is predicted to gain under 4 meV more in the first or 8 meV in the second, and that gain is counted. One that runs out of steps may have up to 50 meV left. The size correction (after Kumagai and Oba) uses a static permittivity of 7.5 to 9.3 by axis. Of two sites it is on the one that is lowest at a charge of +1, by 0.11 eV in PBEsol. Its other charges were started only there, and on another site its levels may differ.", "VASP then ran HSE06 on four of the defect's structures and on the perfect cell, with the atoms held. Those are the states that were stable in r²SCAN or might become so, and the hybrid hasn't tested any other charge. The valence-band top is the perfect cell's highest level, moved by r²SCAN's step from its k-point to the true top, and the gap of 5.5 eV is HSE06's by our DFT code.", "As the Fermi level rises through the gap, the defect's charge seems to go from +1 to −1. (+1/−1) isn't settled: at a charge of 0, the study in r²SCAN, with self-interaction taken out, traps its electron, and the hybrid binds it less than that study does, and by under 0.6 eV if at all, on a structure from that study. Whatever that state's energy, the charges +1 and −1 cross 4.85 eV above the valence-band top and 0.68 eV below the conduction-band bottom, so the donor level is at least that deep. The charge of −1 may not be stable at all, since the state at a charge of 0 may lie lower.", "Counting from the valence-band top, the study from r²SCAN's energies, in the same gap, has (+1/0) at 4.69 eV; (0/−1) unsettled at 5.11 eV. That study's energy at a charge of 0 isn't plain r²SCAN's, whose self-interaction tends to spread a carrier. The trapped electron's energy is taken from its orbital, as calculated in the same structure without that carrier. Not all of that study's levels are settled.", "At a charge of +1, it has 2 Si at 1.79 Å and 2 Mg at 2.12 to 2.15 Å, where N had 2 Si at 1.74 Å and 2 Mg at 2.07 Å. At a charge of −1, it has 1 Si at 1.61 Å and 2 Mg at 1.87 to 1.96 Å, where N had 2 Si at 1.74 Å and 2 Mg at 2.07 Å, and lies 1.2 Å off the site.", "With self-interaction taken out, the study in r²SCAN traps an electron 0.84 eV from the conduction-band bottom, at a charge of 0. Methods can differ by half an eV or more on such a carrier, even on one structure.", "These further numbers aren't settled. A state at a charge of 0 isn't counted, since a carrier is bound less than in r²SCAN with its self-interaction taken out. If it is counted, then by HSE06's own states, at +1, 0, −1 and −2, the metastable (+1/0) lies 0.21 eV below the conduction-band bottom.", "HSE06 often makes so wide a gap too narrow, by a few tenths of an eV or, in the widest, by over 2 eV, so levels may lie further from one edge or both than is given, and one just inside the true gap may be missed.", "The remaining notes are on the crystal's structure and ground state.", "Learned potentials relaxed some other structures of this formula and put them higher, and DFT didn't calculate them, so one may still be lower."]}, "run_times": {"this_property": ["Our DFT code, r²SCAN single point (16 atoms, 72 k-points): 8 s on 4 vCPUs (Intel Xeon).", "Our DFT code, HSE06 single point with band energies (16 atoms, 36 k-points, bands at 1 k-point): 19 s on 16 vCPUs (AMD EPYC).", "Our DFT code, r²SCAN single point with band energies (16 atoms, 108 k-points, bands at 4 k-points): 9 s on 4 vCPUs (AMD EPYC).", "Our DFT code, r²SCAN DFPT Γ-point phonons, permittivity and Born charges with their ground state (16 atoms, 72 k-points, 288-point k-mesh for the field's response in a reduced basis): 4.5 min on 16 vCPUs (AMD EPYC).", "pydefect, finite-size charge corrections, 30 runs: 2 to 3 s each on 4 vCPUs, summing to 62 s.", "Its runs, timed or not, include those on the perfect crystal, and the semilocal search for the defect's structures."]}}